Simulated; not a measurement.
{"formula": "NiSc2GeO6", "space_group": "R3", "property": "refractive index and optical absorption", "method": {"name": "r²SCAN+U by independent particles, moved to HSE06's gap, without excitons, local fields, phonons or spin–orbit coupling", "program": "dft", "known_error": "We have no test on magnets, and in our tests on 54 other crystals with direct gaps over 1.2 eV, it missed the refractive index measured below the gap by 3% on average."}, "notes": ["In a magnet one shift for all transitions is crude, and those within an ion's own shell, which colour many such crystals, are missing.", "The onsets share the error of HSE06's gap. In our tests on 44 magnetic insulators of 3d metals, HSE06 missed the measured gap, mostly an edge of absorption, by 0.7 eV on average, and was usually too wide.", "The remaining notes are on the crystal's structure and ground state.", "In our tests on oxides of divalent Mn or Ni, the gap in r²SCAN with a U was mostly too narrow, by up to 1.8 eV.", "r²SCAN+U can choose the wrong magnetic order, or give one to a crystal that really has none."], "values": {"refractive_index_at_long_wavelengths": 2.0, "electronic_permittivity": 3.99, "refractive_index_at_589_nm": 2.03, "refractive_index_at_589_nm_by_polarisation": {"across c": 2.05, "along c": 2.0}, "birefringence_at_long_wavelengths": 0.041, "birefringence_at_589_nm": 0.042, "abbe_number": 40, "onset_of_direct_absorption_at_1_per_μm_eV": 5.42, "onset_above_band_gap_eV": 0.05, "onset_of_direct_absorption_at_10_per_μm_eV": 5.94, "direct_absorption_at_589_nm_per_μm": 0, "efficiency_of_an_ideal_solar_cell_0.5_μm_thick_by_direct_absorption_percent": 0.0}, "structure": {"cell": {"a": 5.161, "c": 13.723}, "sites": [["Ni", "3a", 0, 0, 0], ["Sc", "3a", 0, 0, 0.2118], ["Sc", "3a", 0, 0, 0.713], ["Ge", "3a", 0, 0, 0.5048], ["O", "9b", -0.0001, 0.3719, 0.7711], ["O", "9b", 0.0153, 0.7204, 0.5978]], "relaxed_in": "r²SCAN+U (U = 2.4 eV on Ni)", "starting_structure": "a calculated one from the Alexandria database"}, "ground_state": {"method": "r²SCAN+U", "program": "dft", "energy_above_hull_meV_per_atom": 67, "magnetic_order": "antiferromagnetic"}, "notes_on_the_results": {"notes": ["Every transition is moved up by 1.23 eV, which makes the least direct gap 5.41 eV, as in HSE06. The band gap in HSE06 is 5.37 eV, and without phonons nothing is absorbed between the two.", "The transition across r²SCAN+U's least direct gap is weak: its Kane energy 2|p|²/m is 0.02 eV, as a mean over polarisations. The first transition at that point whose mean Kane energy is 1 eV or more lies 2.86 eV higher.", "The polarisations' onsets lie close together: their spread, from where one reaches 1 per μm to where all do, is 0.02 eV.", "Up to 12 eV, the mean ε₂, smoothed by 0.1 eV, has a peak of 5.7 at 9.8 eV."]}, "run_times": {"this_property": ["HSE06 single point with band energies (20 atoms, 32 k-points, bands at 3 k-points, spin-polarised): 60 s on 16 vCPUs (AMD EPYC).", "r²SCAN+U single point with independent-particle optics (20 atoms, 196 k-points, 171 bands, k·p interpolation between the k-points, spin-polarised): 3.4 min on 16 vCPUs (Intel Xeon).", "r²SCAN+U single point with independent-particle optics (20 atoms, 196 k-points, 1 k-point for the optics, 62 empty bands, spin-polarised): 1.7 min on 16 vCPUs (Intel Xeon).", "Together these used 97 vCPU-minutes."]}}